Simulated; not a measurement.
{"formula": "Ca2Ni3CuSi2", "space_group": "P3m1", "property": "surface energy and work function", "of": {"face": "(1 0 -1 0)", "terminations": ["half a plane of CaNiCu, with 2 Si at 1.15 Å beneath it as cut", "half a plane of CaNiCu, with CaNi2 at 1.15 Å beneath it as cut"]}, "method": {"name": "r²SCAN on a slab", "program": "dft", "known_error": "In our r²SCAN tests, work functions were 0.2 eV too low on average and up to 0.7 (37 faces of 16 crystals), and five elements' mean surface energies within 21% of measurement; compounds' are untested."}, "notes": ["The slab has no spin, so any moment that Ni would take up at the face is left out.", "The surface stress is rough: in our test on one face of a metal, it went from 0.8 to 1.9 N/m with the mesh and the thickness.", "The cut leaves half of one plane on each side, and a face that ends in a whole plane can have very different values.", "The slab's two sides differ, so its energy and stress are their means, and any pair of numbers is in the order of the terminations.", "The slab is bare and stoichiometric. A learned potential (PET-OMat) chose its cut and starting positions, from which r²SCAN relaxed it, with its middle held. A reconstruction may have been missed, and no other thickness was tried."], "structure": {"cell": {"a": 3.986, "c": 9.865}, "sites": [["Ca", "1a", 0, 0, 0], ["Ca", "1b", "1/3", "2/3", 0.4948], ["Ni", "1a", 0, 0, 0.2825], ["Ni", "1a", 0, 0, 0.7111], ["Ni", "1b", "1/3", "2/3", 0.2065], ["Cu", "1b", "1/3", "2/3", 0.7901], ["Si", "1c", "2/3", "1/3", 0.2447], ["Si", "1c", "2/3", "1/3", 0.7321]], "relaxed_in": "r²SCAN", "starting_structure": "a calculated one from the Open Quantum Materials Database", "slab": {"atoms": 48, "thickness_A": 10.4, "surface_cell": {"a": 7.97, "b": 10.64, "gamma": 68.0}}}, "values": {"mean_surface_energy_J_per_m2": 1.69, "work_function_eV": [3.41, 3.43], "mean_tensile_surface_stress_averaged_over_directions_N_per_m": 0.9, "outer_atoms_move_out_from_slab_middle_A": [{"Cu": -0.06, "Ca": -0.23, "Ni": -0.17}, {"Ca": -0.17, "Ni": -0.2, "Cu": -0.08}]}, "ground_state": {"method": "r²SCAN", "program": "dft", "energy_above_hull_meV_per_atom": 6, "magnetic_order": "none"}, "notes_on_the_results": {"notes": ["The cut breaks 11.4 Ca–Ni (3.07 to 3.14 Å), 10.2 Ca–Si (3.28 to 3.37 Å), 8.9 Ni–Si (2.31 to 2.33 Å), 6.4 Ca–Cu (2.91 to 3.10 Å), 3.8 Cu–Si (2.37 Å), 3.8 Ni–Cu (2.43 Å) and 3.8 Ni–Ni (2.42 Å) bonds per nm², besides 2.5 Ca–Si (3.50 Å) contacts, for the two new faces together.", "Another cut of this face gives 1.74 J/m², as the mean of its two sides.", "Another cut of this face gives 1.73 J/m², as the mean of its two sides."]}, "run_times": {"this_property": ["The learned potential PET-OMat, first guess at the structure, which DFT may not use (8 atoms): 9 s on 4 vCPUs (AMD EPYC).", "The learned potential PET-OMat, screening and relaxations of candidate slabs, 3 runs (at most 112 atoms): from 61 s (1 face) to 4.0 min (13 faces) on 16 vCPUs (AMD EPYC), summing to 6.2 min.", "r²SCAN relaxation in a fixed cell, 6 runs (cell with vacuum): from 14 s (16 atoms, 100 k-points, 4 steps) to 2.8 min (64 atoms, 20 k-points, 5 steps) on 16 vCPUs (AMD EPYC), summing to 8.8 min.", "r²SCAN single point, 11 runs: from 13 s (16 atoms, 196 k-points, cell with vacuum) to 4.6 min (48 atoms, 42 k-points, cell with vacuum) on 16 vCPUs, summing to 19 min.", "r²SCAN single point (8 atoms, 1,372 k-points): 46 s on 4 vCPUs (Intel Xeon).", "Together these used 9.0 vCPU-hours.", "These runs were for 6 cuts of its faces together."]}}